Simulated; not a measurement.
{"formula": "Ta6VAl", "space_group": "Pm-3", "property": "orbital make-up of the electronic states", "method": {"name": "r²SCAN, with Löwdin's projections of the states", "program": "our DFT code", "known_error": "In our tests on 61 crystals, our DFT code and VASP agreed within 0.05 eV on a centre and 1 point on a share nine times in ten, but another choice of orbitals often changes a share by 10 to 60% of itself, and typically moves a centre by 0.1 eV, or by 0.3 for an early metal's d and 0.7 for a metal's p."}, "notes": ["Our DFT code projects the states on free atoms' orbitals, made orthogonal by Löwdin's method, and our own script averages over energy, so counts and shares are approximate.", "A shell's centre is the mean energy of the middle 80% of its filled states, over all its element's atoms, and its marks are the means around their 10% and 90% points. Its count includes its share of the bonds, so a formally empty shell has one too.", "Energies are from the Fermi level, and states are counted down to −17 eV. A shell may have gaps between its marks, so its centre is a mean and needn't be a level. Weight in a distant band can pull a mark far out, and the centre too.", "Densities of states are of both spins, and are converged to about 5%, except beside narrow peaks and in dips. Those at the Fermi level are averaged over about 0.1 eV, so beside a steep edge they take in its tail.", "The rest of the states lies in shells that aren't named, such as most elements' outer s, or in no orbital, as between the atoms. Most metals' empty p shells aren't projected on, so their neighbours' counts and shares take in part of that weight.", "These states are calculated without spin–orbit coupling, which would split Ta 5d.", "The remaining notes are on the crystal's structure and ground state.", "r²SCAN can give a metal moments that are too large, or that the real one lacks, and can choose the wrong order."], "structure": {"cell": {"a": 5.17}, "sites": [["Ta", "6f", 0.247, 0, 0.5], ["V", "1a", 0, 0, 0], ["Al", "1b", 0.5, 0.5, 0.5]], "relaxed_in": "r²SCAN", "starting_structure": "a calculated one from the Alexandria database"}, "values": {"filled_shells": {"Ta 5d": {"electrons_per_atom": 4.1, "centre_eV": -1.85, "lower_mark_eV": -4.0, "upper_mark_eV": -0.4}, "V 3d": {"electrons_per_atom": 3.8, "centre_eV": -1.24, "lower_mark_eV": -3.1, "upper_mark_eV": -0.2}, "Al 3p": {"electrons_per_atom": 2.5, "centre_eV": -2.86, "lower_mark_eV": -5.4, "upper_mark_eV": -0.9}}, "states_at_the_fermi_level_per_eV_per_atom": 0.93, "mean_states_per_eV_per_atom_in_ranges_from_the_fermi_level": {"−1.5 to 0 eV": 1.21, "−0.3 to 0 eV": 1.01, "0 to 0.3 eV": 0.73, "0 to 1.5 eV": 0.67}, "shares_at_the_fermi_level_percent": {"Ta 5d": 68, "V 3d": 19, "Al 3p": 2, "the rest": 12}, "states_at_the_fermi_level_per_eV_per_atom_of_its_element": {"Ta 5d": 0.84, "V 3d": 1.39, "Al 3p": 0.12}}, "ground_state": {"method": "r²SCAN", "program": "our DFT code", "energy_above_hull_meV_per_atom": 57, "magnetic_order": "ferromagnetic"}, "notes_on_the_results": {"notes": ["Within 1.5 eV of the Fermi level the density of states, per eV and atom and averaged over about 0.1 eV, is highest (1.47) at −0.45 eV. It stays above half of that from −2.12 to +0.08 eV, which reaches beyond those 1.5 eV. Within 1.5 eV of the Fermi level it is lowest (0.39) at +0.55 eV."]}, "run_times": {"this_property": ["Our DFT code, r²SCAN single point with density of states (8 atoms, 7×7×7 k-mesh, 13×13×13 k-mesh for the density of states, spin-polarised): 21 s on 16 vCPUs (AMD EPYC)."]}}